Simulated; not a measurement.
{"title": "A matched pair for the selective deposition of SiGe or Ge: GeCl₄, with no inhibitor, on bare Si and on HfO₂", "precursor": "GeCl₄ [germanium tetrachloride]", "series": ["Selective deposition: each precursor, with no inhibitor, on two surfaces. The first is bare Si(100), with buckled dimers (p(2×2)), and the second is amorphous HfO₂ with 6.7 OH per nm²", "Selective deposition: GeCl₄ [germanium tetrachloride], with no inhibitor, on two surfaces. The first is bare Si(100), with buckled dimers (p(2×2)), and the second is each member in turn"], "method": "Plane-wave PAW DFT, on periodic slabs. Learned potentials quenched any glass and proposed the poses and paths, and r²SCAN+rVV10 refined the lowest, so it gives the structures, bond lengths and charges. The other functionals' energies are single points on those structures, with hybrids only where the slab has a gap. A lower pose or path may exist, and only a few sorts of first reaction were searched.", "known_errors": "Such calculations failed our test of whether they predict a measured selectivity. A kinetic rule, which we fixed beforehand, turned their energies into a call of growth on one surface, on the other, or with no selectivity. It was right for 22 of 50 published cases (44%), where always saying “no selectivity” is right for 25. Of the 25 selective cases it got 6 and had 3 backwards, and it called 9 of the other 25 selective. Where all the functionals agreed it was right for 19 of 38. On 24 further cases it got 11, as does that same guess. This tests the slabs, the energies and that rule together, and says nothing of any one energy's accuracy. The simpler comparisons of rates that are given here weren't tested themselves, and neither they nor the methods' agreement should be read as a forecast of whether or where a film grows. Each surface is one small, ideal patch, which is taken to stay as it is. A rate is that of the most reactive site that was found, however scarce, so a face with few such sites can seem as reactive as one with many. Steps, grain boundaries, dirt, later reactions, the precursor's decomposition in the gas and the growth of nuclei are left out, so a ratio of first steps' rates isn't a film's selectivity. This method's transition states missed our check against measurements: r²SCAN+rVV10 put 18 of 19, mostly of small molecules on silicon and metals, lower against the gas than experiments do, and was off by 0.38 eV on average (76% of their mean size, or 3.7 decades in a rate at 250 °C), and rev-vdW-DF2 by 0.30 eV (59%). A second check judged r²SCAN+rVV10's mean errors by pass marks that we fixed beforehand. Its measurements are mostly of small molecules, and its desorptions mostly of weakly bound ones, near 200 K. The 55 free-energy barriers to desorption from metals were 22% off, mostly too high, which passes, but is no better than guessing one value for all (rev-vdW-DF2 was 30% off, mostly too low, and misses). Without Au and Ag r²SCAN+rVV10's error is 32%, which would miss. The 31 on bare oxides and graphite were 18% off, which passes (rev-vdW-DF2 was 29% off, and misses). The 20 prefactors of desorption were 1.5 decades off, mostly too high, which only just passes, but is no better than guessing one value for all. The 16 free-energy barriers to a first reaction on metals were 26% off, mostly too low, which misses (rev-vdW-DF2 was 26% off, mostly too low, and misses). The 14 free-energy barriers to a layer's decomposition on metals were 51% off, mostly too high, which misses, and is no better than guessing one value for all (rev-vdW-DF2 was 50% off, and misses). The worst was four times too high, in a perfect layer that left its fragments no free site, and 3 more layers gave no value. The 10 chances that a precursor reacts at a collision were 4.2 decades off, too high in 8, which misses, and is no better than guessing one value for all (rev-vdW-DF2 was 4.0 decades off, too high in 8, and misses). About half of those references are our estimates from the dose that saturates a face, whereas the calculation is for its best site. The 12 chances that H₂ or CH₄ reacts at a collision with a metal were 1.6 decades off, too high in 12, which passes (rev-vdW-DF2 was 1.0 decades off, too high in 10, and passes). The 43 full layers' densities were 27% off, which misses. On metals the outcome was right for 42 of 43 molecules that react on heating, and 18 of 27 that leave whole, which misses. Another 5 of its slowest cases hadn't ended. No rate was checked for a precursor of Mo, Ru or Hf, on a native oxide, or for any precursor on a layer.", "definitions": "Energies are electronic ones, in eV, with no zero-point term. A binding energy, a top and a reaction energy count from the surface and the molecule apart, and are negative where they lie lower. A reaction's top is its highest saddle, or what stands in for one, and its products may lie higher still. Its barrier is that top above the whole molecule's bound state, as it's given. No barrier was searched between that state and the gas or a path's start, so the desorption barrier is taken as the binding's size. A reaction's values are those of the site where its path was followed, and its product may lie lower at another. A table of the fastest reaction's rates takes each method's own fastest at each temperature. A star marks what is bound to the surface, and ·H a molecule or ligand that has taken up a hydrogen.", "rates": {"about": "Rates are by transition-state theory, from each named method's energies on r²SCAN+rVV10's structures, with a value for each temperature. The spread is the range of the methods' logarithms. rev-vdW-DF2 and optB88-vdW are close kin, so their agreement shows little. Gases are ideal, with their translation, rigid rotation, symmetry number and spin. Calculated vibrations are r²SCAN+rVV10's harmonic ones, of the whole molecule and of the surface's light atoms that it engages. A small imaginary one counts as real, and any under 50 cm⁻¹ is raised to that. Estimated vibrations come from a rule of ours, which turns a gas's rigid motions into soft vibrations and is fitted to calculated ones, so their prefactors are only typical ones. On 919 calculated states, most of them outside that fit, it misses the free energy's thermal part by 12% on average (about 13-fold in a rate at 280 °C), and by far more with bulky ligands, so it's shifted to match a like calculated state where there is one. Every site is taken to cover 0.2 nm², to match the calculated one, to ignore its neighbours and to trap each molecule that strikes it while it's empty. Desorption follows from that by detailed balance. “At once” marks a constant over kT/h, about 10¹³ s⁻¹, where this theory fails and no spread is given. A reaction's rate is how fast an unreacted site is converted for good, if that were its only reaction. A product can fall back until its by-product leaves, or until a further step uses it up, which is assumed to take a second. Only the time that a site spends unreacted is counted, so a rate can exceed that step's. The rate includes the wait for a molecule, so it can't exceed the collisions, and methods that all reach that limit may still differ on the barrier. Tunnelling, other conformers and a weakly bound molecule's free gliding are left out, so the spread isn't the whole error. These are single steps on an ideal face, and not rates of growth.", "celsius": [400, 500, 600], "pressures_Pa": {"precursor": 10}}, "surfaces": {"bare Si": {"is": "bare Si(100), with buckled dimers (p(2×2))", "note": "The p(2×2) buckling stands in for the real face's closely related c(4×2).", "slab's_band_edges_from_the_vacuum_eV": {"r²SCAN+rVV10": {"highest_filled": -5.35, "lowest_empty": -4.9}, "HSE06-D3(BJ)": {"highest_filled": -5.51, "lowest_empty": -4.7}}}, "HfO₂": {"is": "amorphous HfO₂ with 6.7 OH per nm²", "note": "This is one patch of 1.2 nm² of one glass, whose sites differ from each other and from other patches'.", "slab's_band_edges_from_the_vacuum_eV": {"r²SCAN+rVV10": {"highest_filled": -5.69, "lowest_empty": -1.4}, "HSE06-D3(BJ)": {"highest_filled": -6.39, "lowest_empty": -1.07}}}}, "precursor_on_the_clean_surfaces": {"bare Si": {"cell": "1.18 nm², 72 atoms before the gas, 2×2 k-points and 510 eV", "doubts": ["Scissions were searched for within a row of dimers. One across the trough between two rows is given only if a pose fell that way, and its top might be lower, as one molecule's was by 0.25 eV.", "Some of these results are doubtful; see the notes after them."], "whole_molecule": {"held_by": "no bond or hydrogen bond, going by distances", "shortest_distances_Å": {"its Cl to the face's Si": 3.1}, "binding_energy_eV": {"r²SCAN+rVV10": -0.45, "rev-vdW-DF2": -0.46, "optB88-vdW": -0.59, "HSE06-D3(BJ)": -0.65, "spread": "0.20 eV (44%)"}, "vibrations": "calculated", "desorption": {"log10_rate_constant_per_second": {"r²SCAN+rVV10": [13.1, "at once", "at once"], "rev-vdW-DF2": [13.0, "at once", "at once"], "optB88-vdW": [12.1, 12.5, 12.8], "HSE06-D3(BJ)": [11.6, 12.1, 12.5], "spread": [null, null]}}}, "fastest_reaction_by_r²SCAN+rVV10_at_500_C": {"equation": "GeCl₄ → GeCl₃* + Cl*", "doubts": ["Some of these results are doubtful; see the notes after them."], "sort": "scission of its Ge–Cl bond", "lengths_at_its_top_Å": {"Ge–Cl, parting": 2.23, "Ge–Si, forming": 3.54, "Cl–Si, forming": 2.45}, "barrier_eV": {"r²SCAN+rVV10": 0.09, "rev-vdW-DF2": 0.09, "optB88-vdW": 0.11, "HSE06-D3(BJ)": 0.12, "spread": "0.03 eV"}, "top_eV": {"r²SCAN+rVV10": -0.36, "rev-vdW-DF2": -0.38, "optB88-vdW": -0.48, "HSE06-D3(BJ)": -0.53, "spread": "0.17 eV (47%)"}, "reaction_energy_eV": {"r²SCAN+rVV10": -3.24, "rev-vdW-DF2": -3.09, "optB88-vdW": -3.28, "HSE06-D3(BJ)": -3.44, "spread": "0.35 eV (11%)"}, "vibrations": "calculated", "log10_prefactor_per_second_at_500_C": 12.3, "notes_on_the_results": {"doubts": ["Another proposed path, which might be lower, came to nothing in DFT."]}}, "notes_on_the_results": {"doubts": ["The search for poses also met a reacted state (GeCl₄ → GeCl₂* + Cl* + Cl*) at about -4.9 eV in r²SCAN+rVV10, below the bound molecule and every product on the surface that is given. No path to it is given, so the molecule may be held more firmly than these values and rates suggest."]}}, "HfO₂": {"cell": "1.19 nm², 105 atoms before the gas, 1×1 k-points and 540 eV", "whole_molecule": {"held_by": "2 bonds between its Ge and the face's O, 1 bond between its Cl and the face's Hf and 3 hydrogen bonds between its Cl and the face's H", "shortest_distances_Å": {"its Ge to the face's O": 1.92, "its Cl to the face's Hf": 2.71, "its Cl to the face's H": 2.21}, "its_most_stretched_bond": "Ge–Cl, by 12%", "bader_charge_of_the_bound_molecule_e": -0.2, "binding_energy_eV": {"r²SCAN+rVV10": -1.37, "rev-vdW-DF2": -1.0, "optB88-vdW": -1.19, "HSE06-D3(BJ)": -1.44, "ωB97M-V": -1.32, "spread": "0.44 eV (32%)"}, "vibrations": "calculated", "desorption": {"log10_prefactor_per_second_at_500_C": 17.4, "log10_rate_constant_per_second": {"rev-vdW-DF2": [11.2, 12.0, 12.7], "optB88-vdW": [9.9, 10.8, 11.6], "HSE06-D3(BJ)": [7.9, 9.2, 10.1], "ωB97M-V": [8.9, 10.0, 10.8]}}}, "fastest_reaction_by_r²SCAN+rVV10_at_500_C": {"equation": "O–H* + GeCl₄ → O–GeCl₃* + HCl", "doubts": ["Some of these results are doubtful; see the notes after them."], "sort": "exchange of its Cl with the face's O–H", "lengths_at_its_top_Å": {"O–H, parting": 2.4, "Ge–Cl, parting": 4.08, "H–Cl, forming": 1.29, "Ge–O, forming": 1.73}, "barrier_eV": {"r²SCAN+rVV10": 0.53, "rev-vdW-DF2": 0.51, "optB88-vdW": 0.53, "HSE06-D3(BJ)": 0.52, "ωB97M-V": 0.57, "spread": "0.06 eV (11%)"}, "top_eV": {"r²SCAN+rVV10": -0.84, "rev-vdW-DF2": -0.49, "optB88-vdW": -0.66, "HSE06-D3(BJ)": -0.92, "ωB97M-V": -0.75, "spread": "0.43 eV (51%)"}, "reaction_energy_with_the_by_product_in_the_gas_eV": {"r²SCAN+rVV10": -0.52, "rev-vdW-DF2": -0.3, "optB88-vdW": -0.42, "HSE06-D3(BJ)": -0.61, "ωB97M-V": -0.51, "spread": "0.31 eV (60%)"}, "desorption_barrier_of_the_by_product_eV": {"r²SCAN+rVV10": 0.37, "rev-vdW-DF2": 0.31, "optB88-vdW": 0.38, "HSE06-D3(BJ)": 0.39, "ωB97M-V": 0.36, "spread": "0.08 eV (22%)"}, "vibrations": "calculated", "log10_prefactor_per_second_at_500_C": 14.6, "notes_on_the_results": {"doubts": ["Its saddle is very loose, or another motion's."]}}, "other_reactions": [{"equation": "GeCl₄ → GeCl₃* + Cl* (one of its paths)", "doubts": ["Some of these results are doubtful; see the notes after them."], "r²SCAN+rVV10": {"top_eV": -0.79, "reaction_energy_eV": -1.51}, "notes_on_the_results": {"doubts": ["At 500 °C its product mostly falls back.", "Another proposed path, which might be lower, came to nothing in DFT."]}}, {"equation": "GeCl₄ → GeCl₃* + Cl* (one of its paths)", "doubts": ["Some of these results are doubtful; see the notes after them."], "r²SCAN+rVV10": {"top_eV": -0.45, "reaction_energy_eV": -1.54}, "notes_on_the_results": {"doubts": ["At 500 °C its product mostly falls back.", "Its saddle is very loose, or another motion's."]}}]}}, "comparison": {"about": "These are calculated steps on ideal slabs, and no forecast of whether or where a film grows, even where the methods agree. A rule that we built on such steps called 22 of 50 published cases of selective deposition rightly (44%), where always saying “no selectivity” gets 25. What follows comes from the same states as the rates above. The precursor's uptake is how often an empty site gains it for at least a second. Where the bound molecule stays that long, every collision is assumed to count, less any that a calculated saddle before that state turns back. Otherwise it's the collisions times the chance of its likeliest reaction that leaves its central atom there. It has a range where a product can fall back or carry that atom off, or where the whole molecule, if it ignored its neighbours, would fill most sites but leaves within a second, as the further step that uses that state up takes a second or no time. Where r²SCAN+rVV10 has a by-product leave within that second, its calculated exit is the further step, and gives no range.", "log10_of_the_precursor's_uptake_on_bare Si_over_that_on_HfO₂": {"rev-vdW-DF2": [-1.1, -1.1, -1.0], "optB88-vdW": [-0.6, -0.9, -1.0], "HSE06-D3(BJ)": [-0.4, -0.7, -0.9]}, "at_500_C": "By r²SCAN+rVV10, on bare Si the precursor is taken up by reacting (GeCl₄ → GeCl₃* + Cl*), at about 10^2 s⁻¹. On bare Si that reaction may have an easier way than the one that is given, so the rate may be too low. On bare Si a reaction whose path wasn't found could be faster. On HfO₂ the precursor is taken up by reacting (O–H* + GeCl₄ → O–GeCl₃* + HCl), at about 10^4 s⁻¹. On HfO₂ part of that reaction's way has no calculated top, so the rate may be too high. Its calculated uptake is at least tenfold faster on HfO₂ by r²SCAN+rVV10 and rev-vdW-DF2, but within tenfold on the two by optB88-vdW and HSE06-D3(BJ). It's over 1 s⁻¹ on both by all 4 methods."}, "run_times": {"about": "Measured hours of all the calculations that this pair draws on, most of which other records share. A card is a GPU.", "programs": ["dft", "dft", "PET-MAD-S 1.6.0", "simple-dftd3 1.7"], "r²SCAN+rVV10": {"core_hours": 204.5}, "rev-vdW-DF2": {"core_hours": 8.58}, "optB88-vdW": {"core_hours": 9.35}, "HSE06-D3(BJ)": {"core_hours": 76.08, "card_hours": 0.01}, "ωB97M-V": {"core_hours": 257.78, "card_hours": 0.01}, "searches, and other runs": {"core_hours": 70.91, "card_hours": 0.12}}}